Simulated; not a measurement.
{"series": "Substitutional Bi at the 90° Shockley partial (double period) in diamond-cubic elements", "what_changes": "the host", "about": "These values are gathered from the members' own records, and the series may have further members that aren't given here. A pair of members is compared in the methods that have both. The methods disagree on it if two put it in opposite orders, each by more than any stated margin, and it's otherwise too close to tell if one is within that margin. Signs are counted likewise. A percentage is null where the mean size is within the margin. Agreement between methods doesn't show that they're right.", "quantities": [{"quantity": "the binding energy at the best place found, with the Fermi level at mid-gap unless a note says otherwise, in eV (positive for attraction)", "methods_and_checks": ["Plane-wave PAW DFT, on periodic arrays of dislocations 1 to 4 nm apart. r²SCAN relaxed the structures, and the other methods are single points. This kind of calculation missed its small check against measurements. In Si, r²SCAN binds neutral O 44% and neutral B 90% more strongly than measured, and neutral Au 53% more weakly, though measurements average over sites. A weaker check of sites, mostly against images of nitride alloys, passed with 9 of 10: in eight cases in GaN, AlN and diamond (four from one experiment) r²SCAN puts the solute on the observed side of the core, as its size alone would, and in GaN it picks the dislocation that gathers more Al, but not the one that gathers more Mg. Binding energies in other hosts, and the charge levels, are unchecked."], "members": [{"member": "Si", "note": "Its charge is +1 at the core and +1 in the perfect crystal.", "r²SCAN": 0.49, "HSE06": 0.46, "dielectric-dependent r²SCAN hybrid": 0.48}, {"member": "Ge", "note": "Its charge is +1 at the core and +1 in the perfect crystal. Its record lists doubts.", "r²SCAN": 0.39, "HSE06": 0.36, "dielectric-dependent r²SCAN hybrid": 0.39}], "agreement": {"margin": 0.03, "all methods": {"on_each_member's_sign": {"agree": 2, "disagree": 0}, "on_each_pair's_order": {"agree": 1, "disagree": 0}}, "HSE06 against r²SCAN": {"on_each_member's_sign": {"agree": 2, "disagree": 0}, "on_each_pair's_order": {"agree": 1, "disagree": 0}, "mean_difference": -0.03, "mean_absolute_difference_as_percent_of_the_mean_size": 6.8, "mean_absolute_difference_in_changes_between_members_as_percent_of_their_mean_size": 0.0}, "dielectric-dependent r²SCAN hybrid against r²SCAN": {"on_each_member's_sign": {"agree": 2, "disagree": 0}, "on_each_pair's_order": {"agree": 1, "disagree": 0}, "mean_difference": -0.005, "mean_absolute_difference_as_percent_of_the_mean_size": 1.1, "mean_absolute_difference_in_changes_between_members_as_percent_of_their_mean_size": 10.0}}}]}